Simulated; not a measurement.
{"formula": "YO", "space_group": "Pmmn", "property": "Bader charges", "method": {"name": "r²SCAN, with Bader's analysis of the density", "program": "our DFT code", "known_error": "In our tests on over 100 crystals, our DFT code's and VASP's mean charges of an element differed by 0.01 e in the median, and by about 0.3 e at most, in perchlorates, where our DFT code's match a calculation with all the electrons."}, "notes": ["Sites are numbered by element in the order of the structure's list, and are given only where an element's atoms differ by 0.05 e or more.", "A Bader charge is not an oxidation state: in a salt it's usually smaller, and in an alloy it also counts how the atoms share the space.", "Our own script averages the atoms' charges, and gives any maximum of the density on a bond between two like atoms of a non-metal or metalloid to those atoms.", "The remaining notes are on the crystal's structure and ground state.", "r²SCAN can choose the wrong magnetic order, or give one to a crystal that really has none."], "caution": "The crystal's structure or ground state is in some doubt; see the notes after the results.", "values": {"mean_charges_e": {"Y": 1.58, "O": -1.53}, "charges_of_unlike_sites_e": {"Y1": 1.92, "Y2": 1.41}, "mean_basin_volumes_Å3": {"Y": 20.7, "O": 16.1}, "electrons_outside_the_atoms_per_formula_unit": 0.05}, "structure": {"origin_choice": 2, "cell": {"a": 3.771, "b": 11.119, "c": 5.354}, "sites": [["Y", "2a", 0.25, 0.25, 0.224], ["Y", "4e", 0.25, 0.5867, 0.288], ["O", "2b", 0.25, 0.75, 0.0344], ["O", "4e", 0.25, 0.0984, 0.4924]], "relaxed_in": "r²SCAN", "starting_structure": "a calculated one from the Alexandria database"}, "ground_state": {"method": "r²SCAN", "program": "our DFT code", "energy_above_hull_meV_per_atom": 97, "magnetic_order": "antiferromagnetic"}, "notes_on_the_results": {"notes": ["The density has maxima away from the nuclei, whose 0.05 electrons per formula unit belong to no atom.", "The remaining notes are on the crystal's structure and ground state.", "In r²SCAN, a gap as narrow as this crystal's is often half the real one, or less."]}, "run_times": {"this_property": ["Our DFT code, r²SCAN single point with Bader charges (12 atoms, 180 k-points, spin-polarised): 2.4 min on 4 vCPUs (Intel Xeon)."]}}